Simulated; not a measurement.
{"formula": "TiRuO4", "space_group": "Cmmm", "property": "magnetic ordering temperature, exchange couplings and magnons", "method": {"name": "r²SCAN linear response, with a classical Monte Carlo", "program": "The DFT code and UppASD 6.0.2"}, "notes": ["These values belong to the calculated collinear order, which may well not be the real one, and another order would have others.", "The spins are turned slightly, with all the electrons free to relax, and the energy is mapped on E = −Σ J e·e over pairs of unit vectors, so a positive J favours parallel spins.", "The Curie–Weiss temperature is much rougher than an ordering temperature, and can have the wrong sign where couplings compete.", "A coupling's neighbours are the number of such pairs that an atom of its first site has, on average.", "The remaining notes are on the crystal's structure and ground state.", "Without a U, r²SCAN can turn an insulating oxide or halide with moments into a metal.", "r²SCAN can give a metal moments that are too large, or that the real one lacks, and can choose the wrong order."], "caution": "Some of these results are doubtful; see the notes after them.", "values": {"neel_temperature_K": 206, "mean_field_temperature_K": 355, "curie_weiss_temperature_K": -418, "model_keeps_the_order": true, "magnon_bandwidth_meV": 118, "fastest_magnon_speed_km_per_s": 54, "slowest_magnon_speed_km_per_s": 25, "mean_spins_with_what_they_induce_μB": {"Ru": 1.77}, "chief_couplings": [{"pair": "Ru–Ru", "distance_Å": 3.05, "neighbours": 2, "spins": "opposed", "J_meV": -35.2}, {"pair": "Ru–Ru", "distance_Å": 4.56, "neighbours": 4, "spins": "parallel", "J_meV": -2.4}, {"pair": "Ru–Ru", "distance_Å": 5.48, "neighbours": 8, "spins": "opposed", "J_meV": -3.4}]}, "structure": {"cell": {"a": 6.427, "b": 6.457, "c": 3.051}, "sites": [["Ti", "2a", 0, 0, 0], ["Ru", "2c", 0.5, 0, 0.5], ["O", "4h", 0.1941, 0, 0.5], ["O", "4i", 0, 0.3041, 0]], "relaxed_in": "r²SCAN", "starting_structure": "a calculated one from the Alexandria database"}, "ground_state": {"method": "r²SCAN", "program": "dft", "energy_above_hull_meV_per_atom": 62, "magnetic_order": "antiferromagnetic"}, "notes_on_the_results": {"notes": ["An oxide or a halide without a gap is often a false metal, whose couplings can be far from the real crystal's.", "In this calculation it is a metal.", "All of one atom's couplings add up to: Ru +91.8 meV. In such a sum each counts as positive where it favours this order. The model fades them out between 12 and 24 Å, and each sum is of the faded ones, though the chief couplings are given whole. In the model, parallel spins lie 100 meV per spin above this order, with the structure held.", "In the model this order is stable against every small turn, so no spiral, canting or other order lies lower.", "The magnons are from linear spin-wave theory without anisotropy. The higher magnons would be broadened by the electrons' spin flips.", "The response is on a k-mesh of 864 points, with a smearing of 0.1 eV.", "A metal's distant couplings converge slowly. In our test on 142 metals of up to 16 atoms, by the force theorem, a k-mesh 1.5 times as fine, with the couplings faded out by 36 Å, changed the mean-field temperature by a median 1%. It changed those stiffnesses and magnon speeds that we would give as values by a median 3%, and one in ten by over 14%, and it reversed the order's stability against small turns in 9 of the metals.", "The remaining notes are on the crystal's structure and ground state.", "Against the structure on which the magnetic orders were first compared, the lowest one's relaxation strains the crystal by up to 3.0%.", "The ground state leaves out spin–orbit coupling, which is strong on Ru, and can change or remove the moments, and with them the order and any gap."]}, "run_times": {"this_property": ["r²SCAN single point (12 atoms, 108 k-points, spin-polarised, light settings): 5 s on 4 vCPUs (AMD EPYC).", "r²SCAN single point with exchange couplings (12 atoms, 864 k-points, spin-polarised): 14 min on 8 vCPUs (Intel Xeon).", "UppASD, classical Heisenberg Monte Carlo temperature scan with the model's ground state and spin waves (2 spins and 926 couplings per cell, supercells of some thousands of spins): 5.2 min on 2 vCPUs (Intel Xeon).", "Together these used 2.1 vCPU-hours."]}}